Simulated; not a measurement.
{"formula": "LuPd2In", "space_group": "Fm-3m", "property": "relaxed structure and formation energy", "method": {"name": "r²SCAN", "program": "dft", "known_error": "On alloys and other crystals with few anions or none in our tests, it missed measured formation enthalpies by 0.05 eV per atom and volumes by 1.5% on average. Its competing phases and elements may have used one too. Put on one zero, their energies agreed within 0.13 meV per atom in nine of ten, but about one magnetic run in fifty ended in another state."}, "notes": ["A learned potential took the relaxation's first steps, and DFT finished it. No distortion of lower symmetry was looked for, except any that an order of spins or orbitals brings, so the crystal may be unstable against one.", "The hull is built from a list of measured and predicted phases of these elements, in the same method. Most of those were relaxed by a learned potential and then loosely by DFT, which in a few left the potential's cell as it was.", "In our tests the cohesive energies of 22 transition metals missed by 0.4 eV per atom on average, and a compound carries its elements' errors in proportion.", "The states at the Fermi level are averaged over about 0.1 eV."], "caution": "Some of these results are doubtful; see the notes after them.", "values": {"formation_energy_eV_per_atom": -0.886, "energy_above_hull_meV_per_atom": 0, "cohesive_energy_eV_per_atom": 4.62, "band_gap_eV": 0.0, "states_at_fermi_level_per_eV_per_atom": 0.43, "unenhanced_sommerfeld_coefficient_mJ_per_K2_per_mol_of_atoms": 1.02, "density_g_per_cm3": 11.29, "volume_Å3_per_atom": 18.49, "magnetic_order": "none", "dimensions_of_bonding": 3, "is_polar": false, "nearest_neighbours_Å": {"Lu–Pd": 2.89, "Pd–In": 2.89}, "neighbours": {"Lu": "8 Pd at 2.89 Å and 6 In at 3.33 Å", "Pd": "4 Lu at 2.89 Å, 4 In at 2.89 Å and 6 Pd at 3.33 Å", "In": "8 Pd at 2.89 Å and 6 Lu at 3.33 Å"}, "lowest_mixture_of_other_formulas": [{"formula": "Lu2Pd5In", "space_group": "Pbam", "share_of_atoms": 0.4, "formation_energy_eV_per_atom": -0.886, "structure_is_by_analogy": true}, {"formula": "LuPdIn", "space_group": "P-62m", "share_of_atoms": 0.3, "formation_energy_eV_per_atom": -0.855, "structure_is_from": "the Materials Project"}, {"formula": "LuPd3In2", "space_group": "Pnma", "share_of_atoms": 0.3, "formation_energy_eV_per_atom": -0.763, "structure_is_by_analogy": true}], "energy_above_that_mixture_meV_per_atom": -46}, "structure": {"cell": {"a": 6.663}, "sites": [["Lu", "4a", 0, 0, 0], ["Pd", "8c", 0.25, 0.25, 0.25], ["In", "4b", 0.5, 0.5, 0.5]], "relaxed_in": "r²SCAN", "before_relaxation": {"source": "a calculated one from the Materials Project", "space_group": "Fm-3m", "cell": {"a": 6.657}, "sites": [["Lu", "4a", 0, 0, 0], ["Pd", "8c", 0.25, 0.25, 0.25], ["In", "4b", 0.5, 0.5, 0.5]]}}, "notes_on_the_results": {"notes": ["The formation energy is relative to hcp Lu (ferromagnetic in r²SCAN, unlike the real metal; the moments lower it by about 25 meV per atom), fcc Pd (ferromagnetic in r²SCAN, unlike the real metal; the moments lower it by about 10 meV per atom) and tetragonal In.", "Learned potentials relaxed some other structures of this formula and put them higher, and DFT didn't calculate them, so one may still be lower. The nearest is in space group P6_3/mmc, and is estimated to lie about 20 meV per atom higher.", "The relaxed crystal is itself among the listed phases, one from the Materials Project, and the Materials Project or the COD lists a sample in its space group.", "No lower state came from starting with parallel spins."]}, "run_times": {"relaxation_and_ground_state": ["r²SCAN single point, 4 runs (4 atoms): from 5 s (432 k-points, light settings) to 6 s (432 k-points, spin-polarised, light settings) on 4 vCPUs (AMD EPYC), summing to 22 s.", "r²SCAN relaxation, 2 runs (4 atoms): 8 s (8×8×8 k-mesh, 4 steps) and 11 s (14×14×14 k-mesh, 2 steps) on 4 vCPUs (AMD EPYC).", "r²SCAN single point with band energies (4 atoms, 9×9×9 k-mesh, bands at 108 k-points): 9 s on 4 vCPUs (AMD EPYC).", "Together these used 3.3 vCPU-minutes."]}}